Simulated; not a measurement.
{"formula": "C6H10Br2N2", "space_group": "P2_1/c", "property": "orbital make-up of the electronic states", "method": {"name": "r²SCAN+rVV10, with Löwdin's projections of the states", "program": "our DFT code", "known_error": "In our tests on 61 crystals, our DFT code and VASP agreed within 0.05 eV on a centre and 1 point on a share nine times in ten, but another choice of orbitals often changes a share by 10 to 60% of itself, and typically moves a centre by 0.1 eV, or by 0.3 for an early metal's d and 0.7 for a metal's p."}, "notes": ["Our DFT code projects the states on free atoms' orbitals, made orthogonal by Löwdin's method, and our own script averages over energy, so counts and shares are approximate.", "A shell's centre is the mean energy of the middle 80% of its filled states, over all its element's atoms, and its marks are the means around their 10% and 90% points. Its count includes its share of the bonds, so a formally empty shell has one too.", "What a shell has below the lowest energy that is counted, as in the 2s bands of N, O and F, is left out, so its count can be short.", "Energies are from the valence-band top, and states are counted down to −12 eV. A shell may have gaps between its marks, so its centre is a mean and needn't be a level. Weight in a distant band can pull a mark far out, and the centre too.", "The shares of the highest filled and the lowest empty state are means over any states that are degenerate with them. Those within 0.3 eV can differ, since a flatter band nearby can outweigh that state.", "The rest of the states lies in shells that aren't named, such as most elements' outer s, or in no orbital, as between the atoms.", "These states are calculated without spin–orbit coupling, which would split Br 4p.", "The remaining notes are on the crystal's structure and ground state.", "In a crystal of molecules, the gap in r²SCAN+rVV10 was typically 35 to 45% narrower than by G₀W₀ in our tests."], "values": {"filled_shells": {"C 2p": {"electrons_per_atom": 2.8, "centre_eV": -4.69, "lower_mark_eV": -9.6, "upper_mark_eV": -1.0}, "H 1s": {"electrons_per_atom": 0.6, "centre_eV": -6.6, "lower_mark_eV": -9.3, "upper_mark_eV": -3.1}, "N 2p": {"electrons_per_atom": 3.9, "centre_eV": -7.85, "lower_mark_eV": -9.5, "upper_mark_eV": -4.6}, "Br 4p": {"electrons_per_atom": 5.7, "centre_eV": -0.6, "lower_mark_eV": -1.2, "upper_mark_eV": -0.2}}, "shares_within_0.3_eV_of_the_valence_band_top_percent": {"Br 4p": 87, "C 2p": 8, "N 2p": 3, "H 1s": 1, "the rest": 1}, "shares_within_0.3_eV_of_the_conduction_band_bottom_percent": {"C 2p": 89, "H 1s": 3, "Br 4p": 1, "the rest": 7}, "shares_of_the_highest_filled_state_percent": {"Br 4p": 87, "C 2p": 7, "N 2p": 4, "the rest": 1}, "shares_of_the_lowest_empty_state_percent": {"C 2p": 88, "H 1s": 3, "Br 4p": 1, "the rest": 9}}, "structure": {"cell": {"a": 8.311, "b": 8.043, "c": 13.562, "beta": 93.5}, "sites": [["C", "4e", 0.1879, 0.0752, 0.4134], ["C", "4e", 0.1879, 0.1537, 0.5046], ["C", "4e", 0.2237, 0.5928, 0.9073], ["C", "4e", 0.2248, 0.062, 0.5894], ["C", "4e", 0.2577, 0.6809, 0.994], ["C", "4e", 0.2599, 0.6065, 0.0862], ["H", "4e", 0.1367, 0.0922, 0.7294], ["H", "4e", 0.1561, 0.1449, 0.3469], ["H", "4e", 0.1556, 0.2162, 0.0097], ["H", "4e", 0.1805, 0.5819, 0.4607], ["H", "4e", 0.1992, 0.2315, 0.1775], ["H", "4e", 0.2233, 0.6542, 0.8361], ["H", "4e", 0.2872, 0.6776, 0.153], ["H", "4e", 0.3265, 0.5904, 0.5547], ["H", "4e", 0.3334, 0.1269, 0.7253], ["H", "4e", 0.3706, 0.614, 0.4353], ["N", "4e", 0.2236, 0.1432, 0.6852], ["N", "4e", 0.2861, 0.6416, 0.4873], ["Br", "4e", 0.0137, 0.5047, 0.6528], ["Br", "4e", 0.4789, 0.0287, 0.1821]], "relaxed_in": "r²SCAN+rVV10", "starting_structure": "a measured one from the Crystallography Open Database"}, "ground_state": {"method": "r²SCAN+rVV10", "program": "our DFT code", "energy_above_hull_meV_per_atom": 152, "magnetic_order": "none"}, "notes_on_the_results": {"notes": ["The remaining notes are on the crystal's structure and ground state.", "Another structure of this formula, a measured one (COD 7101076) in space group P-1, made of separate Br and C₆H₁₀N₂ groups whose atoms are bonded differently, lies 7 meV per atom below the crystal."]}, "run_times": {"this_property": ["Our DFT code, r²SCAN+rVV10 single point with density of states (80 atoms, 3×3×3 k-mesh, 196-point k-mesh for the density of states): 3.3 min on 16 vCPUs (Intel Xeon)."]}}